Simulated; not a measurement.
{"formula": "Rh2ZnGe", "space_group": "Fm-3m", "property": "Bader charges", "method": {"name": "r²SCAN, with Bader's analysis of the density", "program": "our DFT code", "known_error": "In our tests on over 100 crystals, our DFT code's and VASP's mean charges of an element differed by 0.01 e in the median, and by about 0.3 e at most, in perchlorates, where our DFT code's match a calculation with all the electrons."}, "notes": ["A Bader charge is not an oxidation state: in a salt it's usually smaller, and in an alloy it also counts how the atoms share the space.", "Our own script averages the atoms' charges, and gives any maximum of the density on a bond between two like atoms of a non-metal or metalloid to those atoms.", "Electrons between the atoms, as in an electride, count as an atom's unless the density has a maximum there."], "values": {"mean_charges_e": {"Rh": -0.49, "Zn": 0.55, "Ge": 0.43}, "mean_basin_volumes_Å3": {"Rh": 15.7, "Zn": 10.1, "Ge": 12.5}}, "structure": {"cell": {"a": 5.995}, "sites": [["Rh", "8c", 0.25, 0.25, 0.25], ["Zn", "4a", 0, 0, 0], ["Ge", "4b", 0.5, 0.5, 0.5]], "relaxed_in": "r²SCAN", "starting_structure": "a calculated one from the Materials Project"}, "ground_state": {"method": "r²SCAN", "program": "our DFT code", "energy_above_hull_meV_per_atom": 49, "magnetic_order": "none"}, "run_times": {"this_property": ["Our DFT code, r²SCAN single point with Bader charges (4 atoms, 16×16×16 k-mesh): 11 s on 4 vCPUs (AMD EPYC)."]}}